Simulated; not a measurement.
{"formula": "AgCdInS3", "space_group": "Cm", "property": "point defect", "of": {"defect": "Y on Cd's site"}, "method": {"name": "HSE06 supercell at one k-point, with the atoms held where r²SCAN+rVV10 left them after a search in PBEsol, and corrected for its size", "program": "VASP 6.6.1, with our DFT code for the band gap and the permittivities, and pydefect 0.10.1 for the correction"}, "notes": ["Charges from +1 to −1 were calculated, in a supercell of 48 atoms whose images lie 10.0 Å apart. There, at one mean-value k-point, away from Γ, VASP relaxed nine defect structures with PBEsol, and then, with r²SCAN+rVV10, the best at each charge that the defect held. A relaxation stops, often at its first step in the second functional, once it is predicted to gain under 4 meV more in the first or 8 meV in the second, and that gain is counted. One that runs out of steps may have up to 50 meV left. The size correction (after Kumagai and Oba) uses a static permittivity of 9.2 to 10.3 by axis.", "Only the nearest neighbours are listed, so longer bonds may be left out.", "A shallow level's depth isn't the hybrid's own, since the model takes its mass and permittivity from the study in r²SCAN.", "The remaining notes are on the crystal's structure and ground state.", "r²SCAN+rVV10 puts Cu's and Ag's filled d levels too high, so such a compound's gap is typically 0.6 to 1.1 eV too narrow, and can close."], "caution": "Some of these results are doubtful; see the notes after them.", "values": {"host_band_gap_eV": 1.25, "stable_charges": [1, 0], "transition_levels": [{"charges": "+1/0", "above_valence_band_eV": 1.23, "below_conduction_band_eV": 0.02, "kind": "shallow donor"}]}, "structure": {"cell": {"a": 13.647, "b": 4.076, "c": 5.87, "beta": 115.59}, "sites": [["Ag", "2a", 0, 0, 0], ["Cd", "2a", 0.3358, 0, 0.3373], ["In", "2a", 0.6627, 0, 0.6511], ["S", "2a", 0.167, 0, 0.9073], ["S", "2a", 0.5004, 0, 0.2547], ["S", "2a", 0.829, 0, 0.5848]], "relaxed_in": "r²SCAN+rVV10", "starting_structure": "a calculated one, made by putting other elements into a structure from the Materials Project or the Crystallography Open Database and relaxing it with the learned potential PET-OMat"}, "ground_state": {"method": "r²SCAN+rVV10", "program": "our DFT code", "energy_above_hull_meV_per_atom": 20, "magnetic_order": "none"}, "notes_on_the_results": {"notes": ["VASP then ran HSE06 on two of the defect's structures and on the perfect cell, with the atoms held. Those are the states that were stable in r²SCAN or might become so, and the hybrid hasn't tested any other charge. The valence-band top is the perfect cell's highest level, moved by r²SCAN's step from its k-point to the true top, and the gap of 1.3 eV is HSE06's by our DFT code.", "As the Fermi level rises through the gap, the defect's charge goes from +1 to 0. (+1/0) is shallow: no deeper state of its electron was found, and a hydrogen-like model with a calculated band mass of 0.15 free-electron masses binds it by roughly 0.022 eV. No negative state was found to be stable in the gap.", "Counting from the valence-band top, the study from r²SCAN+rVV10's energies, in the same gap, has (+1/0) shallow, about 0.022 eV from the conduction-band bottom by a hydrogen-like model.", "At a charge of +1, it has 4 S at 2.58 to 2.65 Å, where Cd had 4 S at 2.49 to 2.58 Å.", "In HSE06 some of the charge is in a band at a charge of 0, so that state is left out.", "At a charge of −1 the extra electrons spread widely from each of the search's usual starting structures that settled in PBEsol, whose conduction band lies too low. So three distorted starting structures were relaxed again at a k-point where that band lies 0.31 eV higher. The lowest structure that kept those electrons localised was relaxed in r²SCAN+rVV10 at the usual k-point, and kept them there too.", "These further numbers aren't settled. A state at a charge of 0 isn't counted, since some of the charge is in a band. If it is counted, then by HSE06's own states, at +1 and 0, (+1/0) lies 0.81 eV inside the conduction band. The energy of so spread an electron depends on the cell. At its one k-point, the perfect crystal's lowest empty level lies 1.13 eV above the conduction-band bottom, and the electron gains up to 0.11 eV by exchange with itself."], "on_the_method": {"known_error": "Twenty donors' levels were 0.13 eV from measured ones on average, but the eight deeper than 0.1 eV were 0.3 off and the worst 1.2."}}, "run_times": {"this_property": ["Our DFT code, r²SCAN single point, 2 runs (6 atoms): 6 s (64 k-points) and 18 s (243 k-points) on 4 vCPUs (Intel Xeon).", "Our DFT code, r²SCAN single point with band energies, 2 runs (6 atoms, 144 k-points): 10 s (bands at 10 k-points) and 29 s (bands at 283 k-points) on 4 vCPUs (Intel Xeon).", "Our DFT code, HSE06 single point with band energies (6 atoms, 135 k-points, bands at 1 k-point): 2.4 min on 16 vCPUs (Intel Xeon).", "Our DFT code, r²SCAN single point with band energies (6 atoms, 135 k-points, bands at 4 k-points): 5 s on 4 vCPUs (Intel Xeon 6975P-C).", "Our DFT code, r²SCAN DFPT Γ-point phonons, permittivity and Born charges with their ground state (6 atoms, 243 k-points, further k-points of its own for the field's response): 7 s on one H100 GPU.", "pydefect, finite-size charge corrections, 13 runs: 2 to 3 s each on 4 vCPUs, summing to 36 s.", "Its runs, timed or not, include those on the perfect crystal, and the semilocal search for the defect's structures."]}}